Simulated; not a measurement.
{"formula": "Ca2PdAu3Zn4", "space_group": "P-4m2", "property": "plasma frequency and Fermi velocity", "method": {"name": "r²SCAN", "program": "The DFT code and BoltzTraP2 26.3.1", "known_error": "In our tests on 28 metals, its plasma frequencies missed the measured ones by 13% in the median and were mostly too high, most of all in the magnets Fe and FeSn, at 1.7 and 2.6 times the measured."}, "notes": ["BoltzTraP2 interpolated the bands from 654 irreducible k-points. The sums over the Fermi surface are at 300 K, without spin–orbit coupling. The plasma frequency is Drude's, unscreened. All electrons are taken to have one mean free path λ, which isn't calculated. Correlations that make electrons heavier are left out."], "values": {"plasma_frequency_eV": 4.76, "rms_fermi_velocity_1e5_m_per_s": 6.54, "resistivity_times_mean_free_path_1e-16_ohm_m2": 15.5, "lowest_plasma_frequency_eV": 4.47, "highest_plasma_frequency_eV": 4.9, "resistivity_times_mean_free_path_along_best_axis_1e-16_ohm_m2": 14.0, "resistivity_times_mean_free_path_along_worst_axis_1e-16_ohm_m2": 19.5}, "structure": {"cell": {"a": 4.131, "c": 11.333}, "sites": [["Ca", "2g", 0, 0.5, 0.2487], ["Pd", "1a", 0, 0, 0], ["Au", "1b", 0.5, 0.5, 0], ["Au", "2g", 0, 0.5, 0.6434], ["Zn", "1c", 0.5, 0.5, 0.5], ["Zn", "1d", 0, 0, 0.5], ["Zn", "2g", 0, 0.5, 0.8665]], "relaxed_in": "r²SCAN", "starting_structure": "a calculated one from the Alexandria database"}, "ground_state": {"method": "r²SCAN", "program": "dft", "energy_above_hull_meV_per_atom": 39, "magnetic_order": "none"}, "notes_on_the_results": {"notes": ["The plasma frequency is 4.90 eV in the ab plane and 4.47 along c, with a root mean square of 4.76. On their own k-mesh, these sums have 0.39 states per eV and atom at the Fermi level.", "The resistivity times λ is 14.0 × 10⁻¹⁶ Ω m² in the ab plane and 19.5 along c, with a harmonic mean of 15.5."]}, "run_times": {"this_property": ["r²SCAN single point with band energies (10 atoms, 256 k-points, bands at 50 k-points): 31 s on 4 vCPUs (AMD EPYC).", "r²SCAN single point with band energies, 6 runs (10 atoms, 256 k-points): from 18 s (bands at 105 k-points) to 45 s (bands at 320 k-points) on 16 vCPUs (AMD EPYC), summing to 3.3 min.", "BoltzTraP2, band interpolation and Boltzmann transport, 4 runs (10 atoms, 10 bands): from 8 s (50 irreducible k-points) to 13 s (654 irreducible k-points) on 4 vCPUs (AMD EPYC), summing to 43 s.", "Together these used 58 vCPU-minutes."]}}